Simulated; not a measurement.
{"material": "amorphous Ga₂Zr₂O₇ on InGaAs₂", "family": "amorphous insulators on silicon, germanium and other cubic channels", "design": {"channel": "InGaAs2", "host": "Ga", "guest": "Zr", "share": 0.5, "nitrogen": 0}, "what": "one cell of amorphous Ga₂Zr₂O₇", "formula": "Ga20Zr20O70", "method": "Quenched from the melt with the learned potential PET-MAD, which also gave the vibrations, and relaxed with its cell in r²SCAN (our DFT code). The gap with vibrations is from one snapshot, so its difference from the gap at rest is noisy. A gap is at Γ. It passes over one filled level for every 20 anions, and up to as many empty ones that are spread over fewer than ten atoms. The optical permittivity is from r²SCAN in VASP.", "check_against_measurements": {"summary": "This method failed its check, against internal photoemission from one group on 12 channels and photoemission from seven groups on silicon. Between channels, a change in the insulator's conduction edge over the channel's valence edge was 0.68 eV off (root mean square), where 0.5 was allowed and predicting no change gives 0.70. A change of insulator was 0.69 eV off for electrons, against 0.64, and 0.87 for holes, against 0.92. Without silica, both were about twice as far off as predicting no change. Against internal photoemission, the conduction edges of insulators other than silica lay 0.5 eV too low on silicon, on average, and 0.5 eV too high on germanium. Barriers for holes were 0.7 eV too high on average, and Al₂O₃'s and HfO₂'s on silicon 0.9 to 2.3 eV too high. Nine of the alloy channels weren't compared, SiGe among them. The channel's gap, which the barrier for electrons subtracts, is unchecked, as are the density, the permittivity and the bonds.", "properties": {}}, "caveats": ["By our own rule, a cell is partly crystallised if its cations' strongest Bragg peak is over half a perfect crystal's. Glassy ones have 0.15 to 0.4 of it, and some lie between.", "The hybrid's gaps of these glasses can miss those of real films by about 2 eV either way. Silica's is 9.9 eV against a measured 8.9 (Afanas'ev and Stesmans, 2000)."], "quench_ps": 14.4, "partly_crystallised": false, "density_g_cm3": 5.245, "optical_permittivity_zz": 4.087, "gap_ev": {"r2scan": 4.1, "hse06": 5.212, "dielectric_dependent_pbe0": 5.907, "dielectric_dependent_pbe0_with_vibrations": 5.564}, "cations": {"Ga": {"anions_around": 4.75, "median_bond_angstrom": 1.892}, "Zr": {"anions_around": 6.35, "median_bond_angstrom": 2.125}}, "largest_force_left_ev_angstrom": 0.056, "structure_from_learned_potential": {"lattice_angstrom": [[11.191, 0.0, 0.0], [0.0, 11.191, 0.0], [0.0, 0.0, 11.191]], "sites_fractional": [["Zr", 0.5243, 0.5766, 0.5532], ["O", 0.7062, 0.5316, 0.1642], ["O", 0.5417, 0.5234, 0.3798], ["Zr", 0.3127, 0.8941, 0.9269], ["Ga", 0.8431, 0.9083, 0.671], ["Zr", 0.0209, 0.332, 0.426], ["O", 0.9432, 0.427, 0.8619], ["Ga", 0.1059, 0.9605, 0.7659], ["Ga", 0.0541, 0.0286, 0.0588], ["O", 0.1433, 0.432, 0.5185], ["Ga", 0.193, 0.8657, 0.2406], ["O", 0.7711, 0.3154, 0.6665], ["O", 0.5562, 0.4107, 0.598], ["Ga", 0.7214, 0.807, 0.432], ["Ga", 0.1286, 0.1318, 0.6045], ["Ga", 0.3537, 0.866, 0.4765], ["O", 0.8746, 0.8127, 0.5364], ["O", 0.3473, 0.8844, 0.3124], ["Ga", 0.0775, 0.5263, 0.8419], ["O", 0.0973, 0.1872, 0.0007], ["O", 0.9935, 0.8611, 0.0982], ["O", 0.6831, 0.6624, 0.5365], ["O", 0.4604, 0.8401, 0.0335], ["Zr", 0.1827, 0.384, 0.1712], ["O", 0.7862, 0.6766, 0.3264], ["O", 0.7404, 0.169, 0.2697], ["Ga", 0.8041, 0.4437, 0.7705], ["O", 0.3499, 0.0738, 0.9521], ["O", 0.5553, 0.0513, 0.2155], ["O", 0.3322, 0.5682, 0.5284], ["O", 0.7006, 0.8869, 0.7489], ["O", 0.0143, 0.4075, 0.0959], ["O", 0.5764, 0.7814, 0.3507], ["O", 0.2185, 0.5502, 0.078], ["Zr", 0.6232, 0.4031, 0.0573], ["Zr", 0.5141, 0.1223, 0.88], ["O", 0.8656, 0.5521, 0.6685], ["O", 0.4196, 0.2676, 0.8382], ["O", 0.8369, 0.0632, 0.6063], ["O", 0.4785, 0.5041, 0.9957], ["Ga", 0.354, 0.1606, 0.4924], ["O", 0.5745, 0.1285, 0.7012], ["O", 0.9595, 0.8772, 0.7843], ["O", 0.6727, 0.4491, 0.8695], ["Zr", 0.1831, 0.5871, 0.4082], ["Zr", 0.6406, 0.8334, 0.9295], ["O", 0.8671, 0.4378, 0.3993], ["O", 0.1235, 0.94, 0.9332], ["Zr", 0.8383, 0.7935, 0.1735], ["O", 0.0619, 0.4809, 0.3055], ["Ga", 0.106, 0.6722, 0.1046], ["O", 0.5497, 0.336, 0.2123], ["O", 0.0588, 0.6648, 0.9362], ["Ga", 0.0527, 0.8357, 0.4983], ["O", 0.4118, 0.0116, 0.535], ["O", 0.8059, 0.919, 0.3105], ["Zr", 0.3698, 0.6472, 0.0498], ["O", 0.4525, 0.7804, 0.5926], ["O", 0.2479, 0.8713, 0.7512], ["O", 0.6494, 0.1872, 0.4667], ["O", 0.1997, 0.1174, 0.4569], ["O", 0.0147, 0.252, 0.6016], ["O", 0.4815, 0.9371, 0.8196], ["Ga", 0.97, 0.8056, 0.9317], ["O", 0.6673, 0.944, 0.507], ["O", 0.9529, 0.1479, 0.3959], ["O", 0.2952, 0.3077, 0.0639], ["O", 0.8814, 0.1825, 0.8447], ["O", 0.2954, 0.4632, 0.2988], ["Ga", 0.6238, 0.2633, 0.6103], ["Zr", 0.5077, 0.8756, 0.2088], ["Zr", 0.8594, 0.6017, 0.5049], ["Zr", 0.2696, 0.4276, 0.656], ["O", 0.9436, 0.638, 0.1512], ["O", 0.0278, 0.6633, 0.4776], ["Ga", 0.0958, 0.0854, 0.3279], ["Zr", 0.5547, 0.9463, 0.6508], ["O", 0.3388, 0.7094, 0.8785], ["Ga", 0.4433, 0.4052, 0.3191], ["O", 0.8134, 0.7844, 0.9763], ["Ga", 0.575, 0.1923, 0.3104], ["O", 0.4188, 0.5462, 0.7243], ["O", 0.6488, 0.0142, 0.9741], ["O", 0.8973, 0.0966, 0.073], ["Ga", 0.6156, 0.6307, 0.2706], ["Zr", 0.7907, 0.0694, 0.4187], ["O", 0.1613, 0.7014, 0.2674], ["Ga", 0.5344, 0.5393, 0.8425], ["O", 0.1617, 0.0259, 0.1848], ["O", 0.3064, 0.2636, 0.61], ["O", 0.1148, 0.2566, 0.2872], ["O", 0.1645, 0.1189, 0.7635], ["O", 0.6646, 0.8142, 0.1301], ["O", 0.7984, 0.329, 0.0896], ["O", 0.2399, 0.7964, 0.0824], ["Zr", 0.8869, 0.4796, 0.2069], ["O", 0.4723, 0.6652, 0.1896], ["O", 0.5882, 0.6895, 0.8493], ["O", 0.1876, 0.3932, 0.822], ["Zr", 0.2575, 0.235, 0.9059], ["Zr", 0.3002, 0.707, 0.6972], ["Ga", 0.8834, 0.1969, 0.6865], ["O", 0.1637, 0.5912, 0.7125], ["O", 0.4314, 0.2474, 0.3805], ["O", 0.6085, 0.2308, 0.0006], ["Zr", 0.9429, 0.2739, 0.9804], ["O", 0.0661, 0.9709, 0.6021], ["O", 0.0747, 0.9148, 0.3561], ["O", 0.22, 0.7767, 0.5191], ["Zr", 0.7226, 0.1238, 0.0967]]}, "structure_after_r2scan": {"lattice_angstrom": [[11.3, -0.139, 0.039], [-0.139, 10.851, -0.146], [0.039, -0.146, 11.207]], "sites_fractional": [["Zr", 0.5207, 0.5848, 0.5512], ["O", 0.7163, 0.5345, 0.1563], ["O", 0.5463, 0.5236, 0.3848], ["Zr", 0.3021, 0.8858, 0.9331], ["Ga", 0.8413, 0.9077, 0.6716], ["Zr", 0.0123, 0.333, 0.4277], ["O", 0.9509, 0.4232, 0.8561], ["Ga", 0.1023, 0.9647, 0.7685], ["Ga", 0.0492, 0.0343, 0.065], ["O", 0.1417, 0.4327, 0.5113], ["Ga", 0.1982, 0.8673, 0.2367], ["O", 0.7887, 0.3139, 0.6757], ["O", 0.5811, 0.432, 0.6464], ["Ga", 0.7053, 0.8068, 0.4242], ["Ga", 0.1514, 0.1407, 0.6079], ["Ga", 0.3643, 0.8678, 0.4622], ["O", 0.8733, 0.8203, 0.5292], ["O", 0.3556, 0.8893, 0.2977], ["Ga", 0.0852, 0.5264, 0.8441], ["O", 0.0994, 0.203, 0.0189], ["O", 0.9786, 0.8712, 0.0954], ["O", 0.6775, 0.6753, 0.5383], ["O", 0.45, 0.8139, 0.042], ["Zr", 0.1722, 0.3709, 0.166], ["O", 0.7783, 0.6812, 0.3274], ["O", 0.7502, 0.1966, 0.2865], ["Ga", 0.8133, 0.4539, 0.7739], ["O", 0.3494, 0.0682, 0.9644], ["O", 0.5654, 0.0693, 0.2416], ["O", 0.3308, 0.5687, 0.5187], ["O", 0.6997, 0.8901, 0.7529], ["O", 0.0094, 0.4135, 0.0926], ["O", 0.5577, 0.7814, 0.3396], ["O", 0.2136, 0.5425, 0.0655], ["Zr", 0.6167, 0.4144, 0.0512], ["Zr", 0.5127, 0.1166, 0.8938], ["O", 0.8617, 0.5688, 0.6711], ["O", 0.4226, 0.2585, 0.8423], ["O", 0.8339, 0.0643, 0.607], ["O", 0.4731, 0.4864, 0.9574], ["Ga", 0.3612, 0.1653, 0.4821], ["O", 0.5812, 0.1304, 0.7155], ["O", 0.9574, 0.8716, 0.7801], ["O", 0.6867, 0.449, 0.8761], ["Zr", 0.1824, 0.5878, 0.4032], ["Zr", 0.6339, 0.82, 0.922], ["O", 0.8644, 0.4439, 0.404], ["O", 0.1167, 0.9446, 0.9349], ["Zr", 0.8303, 0.7899, 0.1671], ["O", 0.0563, 0.477, 0.3026], ["Ga", 0.1045, 0.666, 0.1024], ["O", 0.5564, 0.3368, 0.2079], ["O", 0.0516, 0.6658, 0.9373], ["Ga", 0.0566, 0.8403, 0.4979], ["O", 0.4212, 0.0161, 0.5316], ["O", 0.7837, 0.9282, 0.2958], ["Zr", 0.3722, 0.6232, 0.0324], ["O", 0.4539, 0.7808, 0.5891], ["O", 0.2445, 0.8745, 0.7556], ["O", 0.6504, 0.1995, 0.4834], ["O", 0.2099, 0.1071, 0.4524], ["O", 0.0299, 0.2546, 0.6033], ["O", 0.4862, 0.9286, 0.8267], ["Ga", 0.9639, 0.8089, 0.9309], ["O", 0.6622, 0.9449, 0.5079], ["O", 0.9513, 0.141, 0.404], ["O", 0.305, 0.3123, 0.0689], ["O", 0.909, 0.1602, 0.8417], ["O", 0.2838, 0.4582, 0.2932], ["Ga", 0.636, 0.2704, 0.6325], ["Zr", 0.5216, 0.8955, 0.1965], ["Zr", 0.8563, 0.615, 0.5076], ["Zr", 0.2598, 0.4302, 0.6493], ["O", 0.9442, 0.6427, 0.1578], ["O", 0.0284, 0.6659, 0.4781], ["Ga", 0.0956, 0.0822, 0.3332], ["Zr", 0.5553, 0.9496, 0.6539], ["O", 0.3299, 0.702, 0.8731], ["Ga", 0.44, 0.4285, 0.2885], ["O", 0.8051, 0.7844, 0.973], ["Ga", 0.5839, 0.2215, 0.3297], ["O", 0.4052, 0.5452, 0.712], ["O", 0.6243, 0.9929, 0.0254], ["O", 0.891, 0.103, 0.0769], ["Ga", 0.6136, 0.6325, 0.256], ["Zr", 0.7855, 0.0742, 0.4234], ["O", 0.1663, 0.6981, 0.2625], ["Ga", 0.5421, 0.5091, 0.8078], ["O", 0.1613, 0.0286, 0.185], ["O", 0.3003, 0.2561, 0.6109], ["O", 0.1062, 0.2522, 0.2907], ["O", 0.1703, 0.1243, 0.7715], ["O", 0.6502, 0.773, 0.1321], ["O", 0.796, 0.3287, 0.088], ["O", 0.2286, 0.7945, 0.0774], ["Zr", 0.8841, 0.476, 0.2093], ["O", 0.4775, 0.5714, 0.1724], ["O", 0.5855, 0.6729, 0.8357], ["O", 0.1959, 0.3955, 0.8234], ["Zr", 0.2614, 0.2355, 0.9101], ["Zr", 0.2976, 0.7108, 0.69], ["Ga", 0.9018, 0.1952, 0.6883], ["O", 0.1584, 0.5927, 0.7072], ["O", 0.4379, 0.2731, 0.3888], ["O", 0.6169, 0.2279, 0.9988], ["Zr", 0.9388, 0.273, 0.9794], ["O", 0.0725, 0.9772, 0.6046], ["O", 0.0735, 0.9096, 0.3518], ["O", 0.2275, 0.7822, 0.5101], ["Zr", 0.7207, 0.1344, 0.1176]]}, "run_times": ["r²SCAN and HSE06 on the channel's crystal in our DFT code (8 atoms): 279 s on 16 vCPUs (AMD EPYC).", "melt, quench and vibrations of the glass with PET-MAD, 6 runs (110 atoms): 1,661 to 1,994 s each on 4 vCPUs (AMD EPYC).", "r²SCAN relaxation of the glass in our DFT code, 6 runs (110 atoms): 145 to 671 s each on 16 vCPUs (AMD EPYC, Intel Xeon).", "levels of the glass in our DFT code, once with HSE06 and twice with dielectric-dependent PBE0, 6 runs (110 atoms): 253 to 833 s each on 16 vCPUs (AMD EPYC, Intel Xeon).", "melt and quench of the insulator on the channel with PET-MAD, 10 runs (254 atoms): 651 to 1,298 s each on 16 vCPUs (AMD EPYC, Intel Xeon).", "r²SCAN relaxation of the stack in our DFT code, 10 runs (254 atoms): 235 to 556 s each on 16 vCPUs (AMD EPYC, Intel Xeon)."]}